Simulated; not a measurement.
{"formula": "BiMnSe2I", "space_group": "C2/m", "property": "electric field gradients and quadrupole couplings", "method": {"name": "r²SCAN+rVV10", "program": "dft", "known_error": "In our tests on 74 crystals, none a known magnet or with a U, 83 quadrupole couplings lay typically 10% from the measured ones, but small ones can be far off, and in four salts with nearly degenerate d orbitals Fe's Mössbauer splittings were mostly 1.6 to 3 times too large."}, "notes": ["The gradients are for atoms at rest. Vzz is the tensor's principal value of largest size. A coupling is the size of eQVzz/h, for the isotope's tabulated quadrupole moment Q (Stone, IAEA, INDC(NDS)-0833, 2021, and for Bi arXiv:2503.19488). A site's number counts its element's sites in the structure's order. The gradients are calculated with harder PAW data than usual, which can change the gradients at elements other than Bi by about a tenth.", "Spin–orbit coupling is left out, which can move the gradients at and beside Bi and I. In our tests it moved some heavy elements' by next to nothing, and Bi's in Bi₂Se₃ by over half.", "The gradients are those of the magnetic state, whose order, uneven filling of the orbitals or slight distortion can give a site a gradient or an asymmetry that the structure's symmetry forbids. Where it makes a site's atoms differ, the largest is given. An NQR line leaves out the hyperfine field of that order, which would split it.", "The remaining notes are on the crystal's structure and ground state.", "Without spin–orbit coupling, the gap in r²SCAN+rVV10 of a compound of Pb, Bi or Po can be far wider than the real one, as it is in PbTe and Bi₂Te₃.", "With spin–orbit coupling a gap in r²SCAN+rVV10 is usually too narrow, so it needn't be nearer the real one than the gap without.", "r²SCAN+rVV10 can choose the wrong magnetic order, or give one to a crystal that really has none."], "caution": "The crystal's structure or ground state is in some doubt; see the notes after the results.", "structure": {"cell": {"a": 13.342, "b": 4.101, "c": 10.008, "beta": 91.6}, "sites": [["Bi", "4i", 0.2887, 0, 0.1916], ["Mn", "2a", 0, 0, 0], ["Mn", "2c", 0, 0, 0.5], ["Se", "4i", 0.0702, 0, 0.756], ["Se", "4i", 0.3642, 0, 0.9423], ["I", "4i", 0.363, 0, 0.5702]], "relaxed_in": "r²SCAN+rVV10", "starting_structure": "a calculated one from the Materials Project"}, "values": {"sites": {"Bi": {"Vzz_1e21_V_per_m2": -28.6, "asymmetry": 0.14, "Vzz_axis": "at 18° to its shortest bond (to Se)", "isotope": "209Bi", "quadrupole_coupling_size_MHz": 291, "highest_NQR_line_MHz": 48.5}, "Mn1": {"Vzz_1e21_V_per_m2": -3.06, "asymmetry": 0.24, "isotope": "55Mn", "quadrupole_coupling_size_MHz": 24.4, "highest_NQR_line_MHz": 7.25}, "Mn2": {"Vzz_1e21_V_per_m2": -0.56, "asymmetry": 0.48, "isotope": "55Mn", "quadrupole_coupling_size_MHz": 4.47, "highest_NQR_line_MHz": 1.29}, "Se1": {"Vzz_1e21_V_per_m2": -14.4, "asymmetry": 0.08}, "Se2": {"Vzz_1e21_V_per_m2": 16.7, "asymmetry": 0.17}, "I": {"Vzz_1e21_V_per_m2": -17.8, "asymmetry": 0.0, "isotope": "127I", "quadrupole_coupling_size_MHz": 297, "highest_NQR_line_MHz": 89.1}}}, "ground_state": {"method": "r²SCAN+rVV10", "program": "dft", "energy_above_hull_meV_per_atom": 4, "magnetic_order": "antiferromagnetic"}, "notes_on_the_results": {"notes": ["By Löwdin's projections, Bi's p orbital along the axis of Vzz holds 0.84 electrons, and the two across it 0.76 each on average. These counts move charge from anions to cations, so they compare only between sites with like neighbours, and to about 0.03 electron. In our tests an imbalance of under 0.2 electron followed the gradient poorly.", "The remaining notes are on the crystal's structure and ground state.", "The ground state's band edges weren't searched for again with spin–orbit coupling, so its gap with that may be too wide."]}, "run_times": {"this_property": ["r²SCAN+rVV10 single point with electric field gradients (20 atoms, 72 k-points, spin-polarised, 800 eV cutoff): 2.6 min on 16 vCPUs (AMD EPYC).", "r²SCAN+rVV10 single point (20 atoms, 72 k-points, spin-polarised): 76 s on 16 vCPUs (AMD EPYC).", "Together these used 62 vCPU-minutes."]}}